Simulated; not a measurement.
{"formula": "ScCoIn2", "space_group": "Cmcm", "property": "magnetic ground state among collinear orders", "method": {"name": "r²SCAN", "program": "dft", "known_error": "On metals of V to Ni other than oxides and halides in our tests, it told rightly whether a magnet has a net moment or is an antiferromagnet in 82 of 96, made strong magnets' net moments 14% too large on average, and gave moments to 13 of 22 that have no magnetic order. Its competing phases and elements may have used any of our builds. Put on one zero, their energies agreed within 0.13 meV per atom in nine of ten, but about one magnetic run in fifty ended in another state."}, "notes": ["The moments are spins alone, and a site's is that within a sphere whose radius is about 0.4 of its atom's shortest bond.", "r²SCAN puts the magnetic metals Cr, Fe and Co too low in energy beside many of their compounds, so one that has been made can seem unstable, most of all where that element is among its competing phases.", "Plain r²SCAN's moments in the antiferromagnetic metals that we tested were about right where the measured ones are large, but 1 to 2 μB too high where those are about 2 μB or less. Plain r²SCAN also gives moments, small or large, to many metals that have no magnetic order."], "caution": "Some of these results are doubtful; see the notes after them.", "values": {"magnetic_order": "antiferromagnetic", "kind_of_order_is_decided_in_this_method": true, "net_moment_μB_per_formula_unit": 0.0, "site_moments_μB": {"Sc": [0.1, -0.1], "Co": [1.29, -1.29]}, "list_of_orders": [{"order": "the ground state's order (spins opposed in none of the Co–Co pairs at 3.47 Å, all at 4.53 Å and none at 5.56 Å)", "energy_meV_per_magnetic_atom": -22}, {"order": "spins opposed in none of the Co–Co pairs at 3.47 Å, half at 4.53 Å and half at 5.56 Å", "energy_meV_per_magnetic_atom": -22}, {"order": "spins opposed in none of the Co–Co pairs at 3.47 Å, half at 4.53 Å and all at 5.56 Å", "energy_meV_per_magnetic_atom": -16.7}, {"order": "spins opposed in none of the Co–Co pairs at 3.47 Å, none at 4.53 Å and all at 5.56 Å", "energy_meV_per_magnetic_atom": -12.8}, {"order": "parallel spins", "energy_meV_per_magnetic_atom": 0}, {"order": "spins opposed in all of the Co–Co pairs at 3.47 Å, half at 4.53 Å and half at 5.56 Å", "energy_meV_per_magnetic_atom": 72}]}, "structure": {"cell": {"a": 3.431, "b": 10.595, "c": 8.398}, "sites": [["Sc", "4c", 0, 0.0641, 0.25], ["Co", "4c", 0, 0.7601, 0.25], ["In", "8f", 0, 0.3619, 0.044]], "relaxed_in": "r²SCAN", "starting_structure": "a guess, made by putting other elements into a known structure and scaling its cell"}, "ground_state": {"method": "r²SCAN", "program": "dft", "energy_above_hull_meV_per_atom": 87}, "notes_on_the_results": {"notes": ["By their coarse meshes of k-points, the list's energies can be several meV off.", "The crystal's relaxation moved far from the starting structure.", "Spins are parallel out to 3.43 Å, and opposed in all of the Co–Co pairs at 4.54 Å and in none at 5.57 Å. The spins form alternating (001) layers, 4.2 Å apart.", "This is the lowest state found from 18 collinear starts. The list's distances and energies, per Co, are from rougher runs with fewer k-points, on the structure relaxed from parallel spins. With the two compared states relaxed and with the full k-points, this state lies 27 meV per Co below parallel spins. The list leaves out further states, from −5.8 up.", "By our own fit to the orders' energies, the couplings compete. So a non-collinear order, which this search leaves out, may be lower."]}}